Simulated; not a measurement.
{"formula": "Gd5AgS8", "space_group": "I-4", "property": "orbital make-up of the electronic states", "method": {"name": "r²SCAN, with Löwdin's projections of the states", "program": "our DFT code", "known_error": "In our tests on 61 crystals, our DFT code and VASP agreed within 0.05 eV on a centre and 1 point on a share nine times in ten, but another choice of orbitals often changes a share by 10 to 60% of itself, and typically moves a centre by 0.1 eV, or by 0.3 for an early metal's d and 0.7 for a metal's p."}, "notes": ["Our DFT code projects the states on free atoms' orbitals, made orthogonal by Löwdin's method, and our own script averages over energy, so counts and shares are approximate.", "A shell's centre is the mean energy of the middle 80% of its filled states, over all its element's atoms, and its marks are the means around their 10% and 90% points. Its count includes its share of the bonds, so a formally empty shell has one too.", "r²SCAN puts Gd's filled 4f states about 3 eV too high, and its empty ones too low.", "Energies are from the valence-band top, and states are counted down to −12 eV, or −17 for Gd 5d and S 3p. A shell may have gaps between its marks, so its centre is a mean and needn't be a level. Weight in a distant band can pull a mark far out, and the centre too.", "The shares of the highest filled and the lowest empty state are means over any states that are degenerate with them. Those within 0.3 eV can differ, since a flatter band nearby can outweigh that state.", "The rest of the states lies in shells that aren't named, such as most elements' outer s, or in no orbital, as between the atoms. Most metals' empty p shells aren't projected on, so their neighbours' counts and shares take in part of that weight.", "The d shell of Gd is wide enough to take in part of the neighbours' states, so its weight in the filled states can be too high.", "These states are calculated without spin–orbit coupling, which would split Gd 4f.", "The remaining notes are on the crystal's structure and ground state.", "The gap in r²SCAN is typically 20 to 30% too narrow, by our tests.", "r²SCAN can choose the wrong magnetic order, or give one to a crystal that really has none."], "caution": "The crystal's structure or ground state is in some doubt; see the notes after the results.", "values": {"filled_shells": {"Ag 4d": {"electrons_per_atom": 9.9, "centre_eV": -2.86, "lower_mark_eV": -3.9, "upper_mark_eV": -1.3}, "Gd 5d": {"electrons_per_atom": 1.8, "centre_eV": null, "lower_mark_eV": null, "upper_mark_eV": -1.3}, "Gd 4f": {"electrons_per_atom": 7.1, "centre_eV": -4.77, "lower_mark_eV": -4.8, "upper_mark_eV": -4.6}, "S 3p": {"electrons_per_atom": 4.7, "centre_eV": -2.54, "lower_mark_eV": -4.3, "upper_mark_eV": -0.9}}, "shares_within_0.3_eV_of_the_valence_band_top_percent": {"S 3p": 65, "Ag 4d": 21, "Gd 5d": 9, "Gd 4f": 2, "the rest": 3}, "shares_within_0.3_eV_of_the_conduction_band_bottom_percent": {"Gd 5d": 47, "Gd 4f": 39, "S 3p": 7, "the rest": 6}, "shares_of_the_highest_filled_state_percent": {"S 3p": 65, "Ag 4d": 22, "Gd 5d": 9, "Gd 4f": 1, "the rest": 3}, "shares_of_the_lowest_empty_state_percent": {"Gd 5d": 62, "Gd 4f": 23, "S 3p": 8, "Ag 4d": 1, "the rest": 6}, "other_spins_edge_below_the_valence_band_top_eV": 0.01, "other_spins_edge_above_the_conduction_band_bottom_eV": 0.14, "top_and_bottom_have_opposite_spins": false}, "structure": {"cell": {"a": 8.392, "c": 8.44}, "sites": [["Ag", "2a", 0, 0, 0], ["Gd", "2c", 0, 0.5, 0.25], ["Gd", "8g", 0.1345, 0.2521, 0.632], ["S", "8g", 0.0679, 0.3197, 0.949], ["S", "8g", 0.0739, 0.1862, 0.3184]], "relaxed_in": "r²SCAN", "starting_structure": "a calculated one from the Materials Project"}, "ground_state": {"method": "r²SCAN", "program": "our DFT code", "energy_above_hull_meV_per_atom": 27, "magnetic_order": "ferrimagnetic", "kind_of_order_is_decided_in_this_method": false}, "notes_on_the_results": {"notes": ["Part of Gd 5d lies far down, among the s bands, which pull its lower mark down to −12.2 eV, and can pull its centre too, which comes out at −3.92 eV, so neither is given as a value.", "The remaining notes are on the crystal's structure and ground state.", "The magnetic order is undecided, since most of the net moment is that of Gd spins, alone or in chains or layers, on which the other spins' couplings largely cancel, and no order was obtained that differs only in that these alternate."]}, "run_times": {"this_property": ["Our DFT code, r²SCAN single point with density of states (14 atoms, 5×5×5 k-mesh, 10×10×10 k-mesh for the density of states, spin-polarised): 4.2 min on 16 vCPUs (Intel Xeon)."]}}